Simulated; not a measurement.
{"material": "amorphous Ga₅₂Si₂₈W₂₀ oxide", "nominal_atomic_percent": {"Ga": 17.69, "O": 65.99, "Si": 9.52, "W": 6.8}, "how_its_cells_were_made": "The learned potential PET-MAD-S 1.6 cooled 6 melts of about 102 atoms (starting temperature 3600 to 4100 K) at 80 to 91 K/ps, with its pressure corrected to DFT's, to 45% of their starting temperature, and then to 300 K in a few ps. VASP, in r²SCAN+rVV10 without spin, then relaxed each glass's atoms and volume at 0 K. Springs kept the hot anions from pairing. So fast a quench leaves more disorder than a real glass has, and the composition may really crystallise or unmix.", "cell": "Number 3 of 6. One cell's values scatter about the glass's.", "atoms_in_the_cell": {"Ga": 18, "O": 68, "Si": 10, "W": 7}, "structure": {"method": "A learned potential's quench, last relaxed in r²SCAN+rVV10 by our DFT code.", "cubic_cell_side_angstrom": 11.449, "positions_angstrom": {"Ga": [[9.28, 3.67, 8.06], [0.42, 11.27, 0.36], [3.42, 5.92, 7.31], [3.61, 0.44, 1.22], [7.67, 3.08, 5.3], [5.6, 8.91, 3.96], [1.28, 2.71, 0.48], [9.68, 1.68, 10.68], [11.14, 4.39, 9.94], [7.69, 8.93, 1.32], [9.67, 6.18, 1.11], [10.68, 9.04, 6.06], [11.41, 6.79, 4.12], [6.93, 0.02, 4.93], [8.37, 8.39, 4.23], [10.31, 1.55, 2.29], [9.27, 0.96, 6.24], [10.64, 9.92, 3.17]], "O": [[8.61, 1.19, 1.71], [9.9, 7.72, 4.89], [5.96, 9.15, 2.04], [0.02, 5.65, 5.59], [6.95, 4.68, 0.15], [1.57, 3.23, 2.23], [5.11, 6.9, 1.83], [8.43, 2.59, 6.94], [7.38, 10.86, 0.25], [0.99, 8.3, 5.18], [10.36, 2.75, 9.34], [6.37, 2.63, 1.85], [10.39, 10.46, 4.91], [9.23, 8.99, 7.2], [6.79, 7.33, 3.91], [10.75, 1.87, 5.78], [4.8, 8.96, 5.72], [8.69, 4.4, 4.63], [5.11, 0.1, 5.08], [2.32, 7.68, 1.16], [8.69, 8.82, 11.23], [10.58, 3.0, 3.3], [4.57, 8.36, 11.07], [4.43, 7.17, 8.26], [3.67, 1.09, 2.98], [10.17, 0.34, 7.94], [0.39, 9.62, 7.51], [4.37, 4.45, 6.99], [3.21, 6.74, 5.6], [2.63, 10.57, 4.95], [6.43, 4.99, 2.77], [5.2, 0.83, 0.47], [7.15, 9.68, 4.68], [8.11, 2.55, 10.88], [4.49, 10.11, 8.77], [5.92, 3.24, 5.17], [3.51, 10.1, 1.44], [11.21, 6.95, 0.55], [0.6, 9.49, 0.37], [9.59, 4.93, 11.06], [11.02, 1.89, 0.52], [8.02, 10.42, 9.15], [2.01, 0.99, 0.53], [2.89, 8.94, 7.04], [8.93, 9.26, 2.66], [6.43, 0.11, 2.89], [7.89, 6.93, 1.57], [1.7, 5.8, 7.8], [1.21, 4.07, 10.78], [1.53, 5.98, 3.29], [1.17, 3.53, 6.6], [6.64, 8.95, 7.53], [1.36, 0.97, 7.19], [1.71, 1.64, 4.7], [11.19, 11.38, 2.2], [3.53, 4.05, 4.45], [8.66, 4.03, 1.96], [10.25, 5.7, 2.89], [8.16, 1.36, 4.68], [0.17, 8.36, 2.73], [0.81, 11.41, 9.88], [8.0, 4.53, 9.03], [7.83, 11.23, 6.68], [9.83, 11.3, 10.84], [3.76, 8.51, 3.6], [3.62, 4.9, 1.71], [3.78, 2.02, 6.05], [10.78, 4.87, 8.09]], "Si": [[0.71, 8.11, 1.17], [8.11, 4.17, 10.58], [0.58, 5.02, 6.93], [7.06, 4.05, 1.65], [8.54, 10.3, 10.65], [6.54, 6.56, 2.49], [0.85, 2.07, 5.99], [7.99, 9.87, 7.62], [9.58, 4.25, 3.32], [4.45, 3.48, 5.73]], "W": [[2.82, 8.46, 5.27], [3.42, 0.71, 4.71], [2.55, 4.54, 2.97], [0.37, 11.26, 8.18], [4.06, 8.38, 1.23], [6.82, 0.87, 1.4], [4.78, 8.85, 7.66]]}}, "density": {"method": "The volume that VASP's r²SCAN+rVV10 gave after the learned potential's quench.", "known_error": "It was 4% from the measured density (root mean square) in 45 oxide glasses and dense films.", "g_per_cm3": 4.33}, "thermal_conductivity": {"method": "Calculated by the harmonic theory of Allen and Feldman, in r²SCAN+rVV10 without spin, by our plane-wave PAW DFT code. That relaxed the cell's atoms again at its volume, to 0.003 eV/Å, and found its force constants by perturbation theory, at 500 eV and Γ. They were interpolated to 4×4×4 wavevectors, with the long-ranged forces of the Born charges. A mode's diffusivity sums its couplings to the others by the heat flux, and we gave that sum's delta function a Gaussian's standard deviation of 1.2 meV, which is four spacings of the lower half of the modes. The modes have Bose–Einstein statistics, and the structure is frozen at every temperature. Anharmonicity, the long free paths of sound waves, any electrons' heat and a film's interfaces are left out.", "known_error": "It usually reads low, and it failed its check on films. For about 55 bulk oxide glasses at room temperature, it gave a median 0.8 of the measured value, and 0.65 to 1.1 for eight in ten. About a quarter of those were measured as diffusivities, which we multiplied by our own heat capacities. For 19 oxide and nitride films the median was 0.8 too, but that range was 0.5 to 1.6, and it predicted the changes between one laboratory's films no better than assuming none. In–Zn and In–Ga–Zn oxides read 0.45 to 0.75, and no oxide of Hf or Zr could be checked. Other temperatures are nearly unchecked, and the cold values can be much lower still, as Si₃N₄'s was at 100 K.", "at_300_k_w_per_m_k": 0.547, "along_x_y_and_z_at_300_k_w_per_m_k": [0.605, 0.565, 0.473], "by_temperature_w_per_m_k": {"100 K": 0.326, "150 K": 0.418, "200 K": 0.476, "250 K": 0.517, "300 K": 0.547, "400 K": 0.588, "500 K": 0.614, "600 K": 0.63}}, "dielectric_response": {"method": "Perturbation theory in r²SCAN+rVV10 by our DFT code, on a shifted 2×2×2 mesh, with the ions' part from the harmonic modes at Γ. One soft mode can dominate that part in a cell.", "known_error": "These weren't themselves checked against measurements. In 356 oxide cells both constants were a median 2% above those of a method in VASP, whose static constant erred by about 25% against measured oxides. That one was 1.6 to 1.8 times too high for five of nine films with much La or Zr, and only 0.4 to 0.6 of the four highest measured constants, those of Nb₂O₅, SrTa₂O₆, LaLuO₃ and a bismuth borate.", "electronic_dielectric_constant": 2.91, "static_dielectric_constant": 7.86, "mean_born_charges_e": {"Ga": 2.95, "O": -1.76, "Si": 3.41, "W": 4.67}}, "run_times": ["r²SCAN+rVV10 relaxation, perturbation theory with a field and Allen–Feldman sums in our DFT code (103 atoms): 594 s on 16 vCPUs (AMD EPYC)."]}